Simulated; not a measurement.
{"formula": "Fe3Ni12Si", "space_group": "P4/mmm", "property": "plasma frequency and Fermi velocity", "method": {"name": "r²SCAN", "program": "The DFT code and BoltzTraP2 26.3.1", "known_error": "In our tests on 28 metals, its plasma frequencies missed the measured ones by 13% in the median and were mostly too high, most of all in the magnets Fe and FeSn, at 1.7 and 2.6 times the measured."}, "notes": ["BoltzTraP2 interpolated the bands from 784 irreducible k-points. The sums over the Fermi surface are at 300 K, without spin–orbit coupling. The plasma frequency is Drude's, unscreened. All electrons are taken to have one mean free path λ, which isn't calculated. Correlations that make electrons heavier are left out.", "These are the figures of the magnetic order that is given, and can change much with that order.", "The remaining notes are on the crystal's structure and ground state.", "r²SCAN puts the magnetic metals Cr, Fe and Co too low in energy beside many of their compounds, so one that has been made can seem unstable, most of all where that element is among its competing phases.", "r²SCAN can give a metal moments that are too large, or that the real one lacks, and can choose the wrong order."], "caution": "The crystal's structure or ground state is in some doubt; see the notes after the results.", "structure": {"cell": {"a": 3.505, "c": 13.997}, "sites": [["Fe", "1a", 0, 0, 0], ["Fe", "2g", 0, 0, 0.2513], ["Ni", "1c", 0.5, 0.5, 0], ["Ni", "1d", 0.5, 0.5, 0.5], ["Ni", "2h", 0.5, 0.5, 0.252], ["Ni", "4i", 0, 0.5, 0.1259], ["Ni", "4i", 0, 0.5, 0.3776], ["Si", "1b", 0, 0, 0.5]], "relaxed_in": "r²SCAN", "starting_structure": "a calculated one from the Alexandria database"}, "values": {"plasma_frequency_eV": 4.48, "rms_fermi_velocity_1e5_m_per_s": 3.65, "resistivity_times_mean_free_path_1e-16_ohm_m2": 12.4, "lowest_plasma_frequency_eV": 4.06, "highest_plasma_frequency_eV": 4.68, "resistivity_times_mean_free_path_along_best_axis_1e-16_ohm_m2": 11.2, "resistivity_times_mean_free_path_along_worst_axis_1e-16_ohm_m2": 15.6, "spin_polarisation_of_current_percent": 66}, "ground_state": {"method": "r²SCAN", "program": "dft", "energy_above_hull_meV_per_atom": 11, "magnetic_order": "ferromagnetic", "kind_of_order_is_decided_in_this_method": false}, "notes_on_the_results": {"notes": ["The plasma frequency is 4.68 eV in the ab plane and 4.06 along c, with a root mean square of 4.48.", "The resistivity times λ is 11.2 × 10⁻¹⁶ Ω m² in the ab plane and 15.6 along c, with a harmonic mean of 12.4.", "The mean plasma frequency is 4.09 eV for the majority spin and 1.84 eV for the minority spin, which add in squares. In these sums the two spins have 0.13 and 0.49 states per eV and atom, with root-mean-square velocities of 7.17 and 1.69 × 10⁵ m/s. With one relaxation time, the current's spin polarisation is 66%, in favour of the majority spin.", "The remaining notes are on the crystal's structure and ground state.", "The magnetic order is undecided, since the lowest states are too close to rank with confidence."]}, "run_times": {"this_property": ["r²SCAN single point with band energies, 14 runs (16 atoms, 1,568 k-points, spin-polarised): from 27 s (bands at 63 k-points) to 2.1 min (bands at 160 k-points) on 16 vCPUs, summing to 19 min.", "BoltzTraP2, band interpolation and Boltzmann transport, 4 runs (16 atoms, 28 bands): from 21 s (63 irreducible k-points) to 29 s (784 irreducible k-points) on 4 vCPUs (AMD EPYC), summing to 99 s.", "Together these used 5.1 vCPU-hours."]}}